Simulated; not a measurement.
{"pair": "As–Ag", "atomic_numbers": [33, 47], "series": ["Short-range repulsion between As and another atom", "Short-range repulsion between Ag and another atom"], "about": "The energy of two neutral atoms as they're pushed together, over that of the separate atoms in the same method. It sets how an ion scatters and slows in plasma etching, sputtering and implantation. Each value is that of the lowest electronic state found with the nuclei at rest. A real collision can be too fast to stay in that state, and can eject electrons, and in a solid the neighbours change the last few eV.", "method": "All-electron calculations in PySCF, spin-unrestricted, with scalar relativity (spin-free X2C), Gaussian nuclei, density fitting and no spin–orbit coupling. The basis is Dyall's uncontracted all-electron triple-zeta one, to which we added even-tempered diffuse functions, and d and f functions in its gaps. It has no counterpoise correction. Of the functionals, r²SCAN is the main one, and only ωB97M-V has a term for dispersion.", "search": "At each distance r²SCAN searched the spins and the numbers of filled σ, π, δ and φ orbitals, in the like double-zeta basis, with real orbitals and the symmetry C2v. It moved one electron at a time, tried the neighbouring distances' configurations and orbitals, and tried opposite spins on the two atoms. The other methods ranked up to twelve of its configurations within 2 eV of its lowest, in that basis. Its own lowest few and each of theirs were then run in the triple-zeta basis, where each method gives its lowest. They all start from r²SCAN's orbitals, so they can miss a state that it puts higher or lacks, as where Hartree–Fock would part the two spins further, or slide into another of the same symmetry. No solution's stability was tested, so one may be a saddle point, and too high. For each free atom, up to eight within 2 eV were run in every method. A d-block atom was also run from every high-spin filling of its s and d orbitals, and of their hybrids. Under about 100 eV, Hartree–Fock then made a like search of its own for the pair, and gives the lower of its two results. MP2 and CCSD(T) weren't run on that search's states.", "correlated_methods": "CCSD(T) is unrestricted MP2 in the triple-zeta basis, plus the difference between CCSD(T) and MP2 in the double-zeta one, without its highest empty orbitals. For the pair it's the lowest over the configurations that are lowest in r²SCAN, ωB97M-V or MP2. A run with an amplitude over 0.6 has broken down, and isn't counted, for the pair or for an atom. CCSD(T) also needs the same Hartree–Fock determinant in both bases. So under 100 eV it isn't given where a jump in the difference between their MP2 correlation energies suggests otherwise, as at about 0.2% of points. MP2 and CCSD(T) correlate the outer 32 of the 80 electrons, and are given only at distances where a gap still lies between those and the rest. In MP2 tests of four heavy pairs that freeze shallow shells, that raised the repulsion by up to 4% at 20 to 110 eV, and by up to 16% at a few eV.", "formulas": "ZBL, Kr–C and Molière aren't calculations of this pair. They're the general screened Coulomb formulas that simulators of sputtering and implantation use, with the last two on Firsov's screening length, as in SDTrimSP's manual (Mutzke et al., report IPP 2019-02).", "numerical_checks": "A sample of 89 pairs was searched again, about twice as widely. Atoms with open d shells are the hardest to search, and there is one such atom in 39 of those pairs, and two in 14. Of the sample's 1845 distances, the second search was over 0.05 eV lower at 5 (at worst by 0.08 eV, for Mg–La at 2.2 Å, or 4% of its energy of 2.11 eV), and the first at 4 (at worst by 0.12 eV, for Br–Zr at 2 Å, or 7.1% of its energy of -1.67 eV). At 24 test geometries of 12 pairs, a much finer grid, exact integrals on the same density, and dropping fewer nearly dependent functions each moved r²SCAN's repulsion by at most 0.004 eV, and at most 0.7%.", "lab_check": "This sort of pair hasn't been checked against measurements, which we have only for pairs of noble gases. Pairs of noble gases missed our check against 26 curves of 14 pairs, which were fitted to the scattering of fast beams between 1954 and 1974, and mostly come from one review (Leonas, Sov. Phys. Usp. 15, 266 (1973)). At the middles of those curves, from 0.4 to 78 eV, r²SCAN's closest approach is off by a mean 5.4% (the mark was 5%, the signed mean is +3.7% and the worst 13%), CCSD(T)'s by 5.4% and the ZBL formula's by 9.7%. In its changes between pairs, of a mean 0.61 Å, r²SCAN is off by 21% (the mark was a third), with the right sign in 219 of the 222 over 0.1 Å.", "doubts": ["Some of these results are doubtful; see the notes after them."], "free_atoms_in_r²SCAN": {"As": {"spin": 3, "highest_filled_level_eV": -6.31}, "Ag": {"spin": 1, "highest_filled_level_eV": -4.94}}, "energies_eV": [{"distance_Å": 0.3, "r²SCAN": 9532.1, "LDA": 9508.5, "PBE0": 9527.1, "ωB97M-V": 9532.2, "Hartree–Fock": 9544.4, "ZBL": 9703.0, "Kr–C": 9331.5, "Molière": 9846.4}, {"distance_Å": 0.35, "r²SCAN": 6382.8, "LDA": 6363.5, "PBE0": 6378.8, "ωB97M-V": 6383.3, "Hartree–Fock": 6392.3, "ZBL": 6514.7, "Kr–C": 6266.9, "Molière": 6909.8}, {"distance_Å": 0.4, "r²SCAN": 4490.7, "LDA": 4474.5, "PBE0": 4487.4, "ωB97M-V": 4490.9, "Hartree–Fock": 4498.6, "ZBL": 4526.2, "Kr–C": 4344.5, "Molière": 5002.1}, {"distance_Å": 0.45, "r²SCAN": 3210.5, "LDA": 3198.0, "PBE0": 3208.6, "ωB97M-V": 3211.2, "Hartree–Fock": 3218.2, "ZBL": 3232.1, "Kr–C": 3090.0, "Molière": 3702.3}, {"distance_Å": 0.5, "r²SCAN": 2281.4, "LDA": 2271.7, "PBE0": 2280.0, "ωB97M-V": 2282.1, "Hartree–Fock": 2286.2, "ZBL": 2360.1, "Kr–C": 2244.9, "Molière": 2785.4}, {"distance_Å": 0.6, "r²SCAN": 1234.5, "LDA": 1227.6, "PBE0": 1233.9, "ωB97M-V": 1235.2, "Hartree–Fock": 1238.3, "ZBL": 1325.9, "Kr–C": 1247.1, "Molière": 1631.9}, {"distance_Å": 0.7, "r²SCAN": 727.5, "LDA": 722.1, "PBE0": 727.4, "ωB97M-V": 728.2, "Hartree–Fock": 731.5, "ZBL": 785.0, "Kr–C": 730.2, "Molière": 987.0}, {"distance_Å": 0.8, "r²SCAN": 449.1, "LDA": 444.6, "PBE0": 449.1, "ωB97M-V": 449.7, "Hartree–Fock": 453.2, "MP2": 448.8, "CCSD(T)": 449.5, "ZBL": 483.2, "Kr–C": 444.5, "Molière": 610.1}, {"distance_Å": 0.9, "r²SCAN": 281.9, "LDA": 278.1, "PBE0": 282.3, "ωB97M-V": 282.7, "Hartree–Fock": 287.0, "MP2": 281.8, "CCSD(T)": 282.7, "ZBL": 306.6, "Kr–C": 278.5, "Molière": 383.3}, {"distance_Å": 1.0, "r²SCAN": 174.7, "LDA": 171.7, "PBE0": 175.1, "ωB97M-V": 175.6, "Hartree–Fock": 178.8, "MP2": 174.4, "CCSD(T)": 175.2, "ZBL": 199.5, "Kr–C": 178.3, "Molière": 243.9}, {"distance_Å": 1.1, "r²SCAN": 107.8, "LDA": 105.4, "PBE0": 108.2, "ωB97M-V": 108.5, "Hartree–Fock": 111.0, "MP2": 107.5, "CCSD(T)": 108.1, "ZBL": 132.7, "Kr–C": 116.1, "Molière": 156.8}, {"distance_Å": 1.2, "r²SCAN": 66.83, "LDA": 64.72, "PBE0": 67.29, "ωB97M-V": 67.64, "Hartree–Fock": 69.95, "MP2": 66.38, "CCSD(T)": 67.08, "ZBL": 89.97, "Kr–C": 76.5, "Molière": 101.6}, {"distance_Å": 1.3, "r²SCAN": 41.57, "LDA": 39.73, "PBE0": 42.04, "ωB97M-V": 42.33, "Hartree–Fock": 44.83, "MP2": 41.14, "CCSD(T)": 41.82, "ZBL": 62.08, "Kr–C": 50.92, "Molière": 66.3}, {"distance_Å": 1.4, "r²SCAN": 25.77, "LDA": 24.12, "PBE0": 26.24, "ωB97M-V": 26.48, "Hartree–Fock": 28.97, "MP2": 25.38, "CCSD(T)": 26.04, "ZBL": 43.52, "Kr–C": 34.16, "Molière": 43.52}, {"distance_Å": 1.5, "r²SCAN": 15.71, "LDA": 14.22, "PBE0": 16.18, "ωB97M-V": 16.38, "Hartree–Fock": 18.86, "MP2": 15.39, "CCSD(T)": 16.02, "ZBL": 30.97, "Kr–C": 23.06, "Molière": 28.72}, {"distance_Å": 1.6, "r²SCAN": 9.24, "LDA": 7.879, "PBE0": 9.681, "ωB97M-V": 9.852, "Hartree–Fock": 12.29, "MP2": 9.005, "CCSD(T)": 9.572, "ZBL": 22.33, "Kr–C": 15.65, "Molière": 19.04}, {"distance_Å": 1.8, "r²SCAN": 2.331, "LDA": 1.198, "PBE0": 2.713, "ωB97M-V": 2.821, "Hartree–Fock": 5.049, "MP2": 2.289, "CCSD(T)": 2.676, "ZBL": 12.03, "Kr–C": 7.305, "Molière": 8.458}, {"distance_Å": 2.0, "r²SCAN": -0.503, "LDA": -1.441, "PBE0": -0.191, "ωB97M-V": -0.142, "Hartree–Fock": 1.787, "MP2": -0.377, "CCSD(T)": -0.169, "ZBL": 6.739, "Kr–C": 3.455, "Molière": 3.805}, {"distance_Å": 2.2, "r²SCAN": -1.54, "LDA": -2.319, "PBE0": -1.297, "ωB97M-V": -1.293, "Hartree–Fock": 0.346, "MP2": -1.298, "CCSD(T)": -1.226, "ZBL": 3.894, "Kr–C": 1.651, "Molière": 1.729}], "closest_approach": {"about": "The turning point of a head-on collision with that energy in the centre-of-mass frame, by interpolating each method's energies.", "values": [{"energy_eV": 1, "distance_Å": {"r²SCAN": 1.872, "LDA": 1.81, "PBE0": 1.895, "ωB97M-V": 1.9, "Hartree–Fock": 2.081, "MP2": 1.873, "CCSD(T)": 1.894, "ZBL": 2.733, "Kr–C": 2.337, "Molière": 2.34}, "formulas'_errors_in_%_of_r²SCAN's_distance": {"ZBL": 46.0, "Kr–C": 24.9, "Molière": 25.0}, "of_the_methods_but_Hartree–Fock": {"spread_in_%_of_r²SCAN's_distance": 4.8, "against_ZBL": "all stop the atoms closer together"}}, {"energy_eV": 3, "distance_Å": {"r²SCAN": 1.77, "LDA": 1.725, "PBE0": 1.787, "ωB97M-V": 1.792, "Hartree–Fock": 1.908, "MP2": 1.767, "CCSD(T)": 1.785, "ZBL": 2.299, "Kr–C": 2.038, "Molière": 2.06}, "formulas'_errors_in_%_of_r²SCAN's_distance": {"ZBL": 29.8, "Kr–C": 15.1, "Molière": 16.4}, "of_the_methods_but_Hartree–Fock": {"spread_in_%_of_r²SCAN's_distance": 3.8, "against_ZBL": "all stop the atoms closer together"}}, {"energy_eV": 10, "distance_Å": {"r²SCAN": 1.586, "LDA": 1.561, "PBE0": 1.594, "ωB97M-V": 1.597, "Hartree–Fock": 1.647, "MP2": 1.581, "CCSD(T)": 1.592, "ZBL": 1.862, "Kr–C": 1.717, "Molière": 1.758}, "formulas'_errors_in_%_of_r²SCAN's_distance": {"ZBL": 17.4, "Kr–C": 8.3, "Molière": 10.9}, "of_the_methods_but_Hartree–Fock": {"spread_in_%_of_r²SCAN's_distance": 2.3, "against_ZBL": "all stop the atoms closer together"}}, {"energy_eV": 30, "distance_Å": {"r²SCAN": 1.368, "LDA": 1.357, "PBE0": 1.372, "ωB97M-V": 1.374, "Hartree–Fock": 1.392, "MP2": 1.366, "CCSD(T)": 1.37, "ZBL": 1.51, "Kr–C": 1.433, "Molière": 1.489}, "formulas'_errors_in_%_of_r²SCAN's_distance": {"ZBL": 10.3, "Kr–C": 4.7, "Molière": 8.8}, "of_the_methods_but_Hartree–Fock": {"spread_in_%_of_r²SCAN's_distance": 1.2, "against_ZBL": "all stop the atoms closer together"}}, {"energy_eV": 100, "distance_Å": {"r²SCAN": 1.116, "LDA": 1.111, "PBE0": 1.117, "ωB97M-V": 1.117, "Hartree–Fock": 1.122, "MP2": 1.115, "CCSD(T)": 1.116, "ZBL": 1.172, "Kr–C": 1.135, "Molière": 1.204}, "formulas'_errors_in_%_of_r²SCAN's_distance": {"ZBL": 5.1, "Kr–C": 1.8, "Molière": 7.9}, "of_the_methods_but_Hartree–Fock": {"spread_in_%_of_r²SCAN's_distance": 0.6, "against_ZBL": "all stop the atoms closer together"}}, {"energy_eV": 300, "distance_Å": {"r²SCAN": 0.887, "LDA": 0.884, "PBE0": 0.887, "ωB97M-V": 0.887, "Hartree–Fock": 0.89, "MP2": 0.887, "CCSD(T)": 0.887, "ZBL": 0.905, "Kr–C": 0.884, "Molière": 0.954}, "formulas'_errors_in_%_of_r²SCAN's_distance": {"ZBL": 2.1, "Kr–C": -0.3, "Molière": 7.6}, "of_the_methods_but_Hartree–Fock": {"spread_in_%_of_r²SCAN's_distance": 0.4, "against_ZBL": "all stop the atoms closer together"}}, {"energy_eV": 1000, "distance_Å": {"r²SCAN": 0.638, "LDA": 0.637, "PBE0": 0.638, "ωB97M-V": 0.639, "Hartree–Fock": 0.639, "ZBL": 0.653, "Kr–C": 0.64, "Molière": 0.697}, "formulas'_errors_in_%_of_r²SCAN's_distance": {"ZBL": 2.3, "Kr–C": 0.3, "Molière": 9.2}, "of_the_methods_but_Hartree–Fock": {"spread_in_%_of_r²SCAN's_distance": 0.2, "against_ZBL": "all stop the atoms closer together"}}, {"energy_eV": 3000, "distance_Å": {"r²SCAN": 0.4599, "LDA": 0.4594, "PBE0": 0.4599, "ωB97M-V": 0.46, "Hartree–Fock": 0.4603, "ZBL": 0.4616, "Kr–C": 0.4545, "Molière": 0.4867}, "formulas'_errors_in_%_of_r²SCAN's_distance": {"ZBL": 0.4, "Kr–C": -1.2, "Molière": 5.8}, "of_the_methods_but_Hartree–Fock": {"spread_in_%_of_r²SCAN's_distance": 0.1, "against_ZBL": "all stop the atoms closer together"}}]}, "momentum_transfer_cross_section": {"about": "The classical scattering integral of 1 − cos θ over the impact area, at that energy in the centre-of-mass frame, by our own quadrature. A calculated curve counts only where it's positive, so the pair's attraction is left out. The nuclear stopping is the energy that the moving atom loses to one at rest, integrated over the impact area, and so is that area times half its loss in a head-on collision. It's for the elements' mean masses, and leaves out electronic stopping.", "values": [{"energy_eV": 100, "area_Å²": {"r²SCAN": 4.46, "LDA": 4.42, "PBE0": 4.47, "ωB97M-V": 4.48, "Hartree–Fock": 4.52, "MP2": 4.45, "CCSD(T)": 4.46, "ZBL": 5.02, "Kr–C": 4.67, "Molière": 5.18}, "formulas'_errors_in_%_of_r²SCAN's_area": {"ZBL": 12.7, "Kr–C": 4.8, "Molière": 16.1}, "nuclear_stopping": {"As on Ag": {"energy_in_the_laboratory_eV": 169, "eV_Å²": {"r²SCAN": 366.0, "ZBL": 412.0}}, "Ag on As": {"energy_in_the_laboratory_eV": 244, "eV_Å²": {"r²SCAN": 526.0, "ZBL": 593.0}}}}, {"energy_eV": 300, "area_Å²": {"r²SCAN": 2.91, "LDA": 2.89, "PBE0": 2.91, "ωB97M-V": 2.91, "Hartree–Fock": 2.93, "MP2": 2.91, "CCSD(T)": 2.91, "ZBL": 3.07, "Kr–C": 2.92, "Molière": 3.35}, "formulas'_errors_in_%_of_r²SCAN's_area": {"ZBL": 5.3, "Kr–C": 0.2, "Molière": 15.2}, "nuclear_stopping": {"As on Ag": {"energy_in_the_laboratory_eV": 508, "eV_Å²": {"r²SCAN": 716.0, "ZBL": 754.0}}, "Ag on As": {"energy_in_the_laboratory_eV": 732, "eV_Å²": {"r²SCAN": 1030.0, "ZBL": 1090.0}}}}, {"energy_eV": 1000, "area_Å²": {"r²SCAN": 1.6, "LDA": 1.59, "PBE0": 1.6, "ωB97M-V": 1.6, "Hartree–Fock": 1.6, "ZBL": 1.66, "Kr–C": 1.59, "Molière": 1.88}, "formulas'_errors_in_%_of_r²SCAN's_area": {"ZBL": 3.5, "Kr–C": -0.5, "Molière": 17.8}, "nuclear_stopping": {"As on Ag": {"energy_in_the_laboratory_eV": 1695, "eV_Å²": {"r²SCAN": 1310.0, "ZBL": 1360.0}}, "Ag on As": {"energy_in_the_laboratory_eV": 2440, "eV_Å²": {"r²SCAN": 1890.0, "ZBL": 1950.0}}}}, {"energy_eV": 3000, "area_Å²": {"r²SCAN": 0.841, "LDA": 0.839, "PBE0": 0.84, "ωB97M-V": 0.841, "Hartree–Fock": 0.841, "ZBL": 0.863, "Kr–C": 0.835, "Molière": 0.98}, "formulas'_errors_in_%_of_r²SCAN's_area": {"ZBL": 2.7, "Kr–C": -0.7, "Molière": 16.6}, "nuclear_stopping": {"As on Ag": {"energy_in_the_laboratory_eV": 5084, "eV_Å²": {"r²SCAN": 2070.0, "ZBL": 2120.0}}, "Ag on As": {"energy_in_the_laboratory_eV": 7319, "eV_Å²": {"r²SCAN": 2980.0, "ZBL": 3060.0}}}}]}, "electronic_states": {"about": "In r²SCAN. The screening is the energy as a share of the bare nuclei's repulsion. The spin is the excess of electrons with one spin over those with the other, or 2S. Where S² is well over S(S + 1), the determinant mixes several spin states, and its spin needn't be the true ground state's. Other methods' spins are given where their lowest configuration's differs. A dipole is positive if the second atom's end is. The next configuration's energy is over the lowest's, and is given only where one that was run lies within 1 eV. It has to differ in its numbers of σ, π, δ or φ electrons, or of doubly filled orbitals.", "values": [{"distance_Å": 0.3, "screening": 0.128, "electrons": "30 σ, 36 π, 12 δ, 2 φ", "spin": 0, "S²": 1.0, "highest_filled_level_eV": -6.11, "dipole_D": -1.7, "spin_in_other_methods": {"LDA": 2, "PBE0": 2, "ωB97M-V": 2, "Hartree–Fock": 2}, "next_configuration_eV": 0.96, "starts_tried": 8}, {"distance_Å": 0.35, "screening": 0.1, "electrons": "30 σ, 36 π, 12 δ, 2 φ", "spin": 0, "S²": 1.0, "highest_filled_level_eV": -0.41, "dipole_D": -0.69, "spin_in_other_methods": {"LDA": 2, "PBE0": 2, "ωB97M-V": 2, "Hartree–Fock": 2}, "next_configuration_eV": 0.85, "starts_tried": 19}, {"distance_Å": 0.4, "screening": 0.0804, "electrons": "32 σ, 36 π, 12 δ", "spin": 0, "S²": 0.0, "highest_filled_level_eV": -3.81, "dipole_D": -1.67, "next_configuration_eV": 0.06, "starts_tried": 12}, {"distance_Å": 0.45, "screening": 0.0647, "electrons": "32 σ, 36 π, 12 δ", "spin": 0, "S²": 0.0, "highest_filled_level_eV": -6.36, "dipole_D": -1.8, "starts_tried": 7}, {"distance_Å": 0.5, "screening": 0.0511, "electrons": "32 σ, 36 π, 12 δ", "spin": 0, "S²": 0.0, "highest_filled_level_eV": -6.75, "dipole_D": -1.04, "starts_tried": 5}, {"distance_Å": 0.6, "screening": 0.0332, "electrons": "32 σ, 36 π, 12 δ", "spin": 0, "S²": 0.0, "highest_filled_level_eV": -6.03, "dipole_D": -1.54, "starts_tried": 5}, {"distance_Å": 0.7, "screening": 0.0228, "electrons": "32 σ, 36 π, 12 δ", "spin": 0, "S²": 0.0, "highest_filled_level_eV": -6.37, "dipole_D": -1.83, "starts_tried": 5}, {"distance_Å": 0.8, "screening": 0.0161, "electrons": "32 σ, 36 π, 12 δ", "spin": 0, "S²": 0.0, "highest_filled_level_eV": -6.87, "dipole_D": -1.19, "starts_tried": 5}, {"distance_Å": 0.9, "screening": 0.0114, "electrons": "32 σ, 36 π, 12 δ", "spin": 0, "S²": 0.0, "highest_filled_level_eV": -6.11, "dipole_D": 0.5, "starts_tried": 9}, {"distance_Å": 1.0, "screening": 0.00782, "electrons": "33 σ, 35 π, 12 δ", "spin": 2, "S²": 2.01, "highest_filled_level_eV": -5.27, "dipole_D": -0.65, "next_configuration_eV": 0.53, "starts_tried": 11}, {"distance_Å": 1.1, "screening": 0.00531, "electrons": "33 σ, 35 π, 12 δ", "spin": 2, "S²": 2.01, "highest_filled_level_eV": -4.96, "dipole_D": -0.05, "next_configuration_eV": 0.15, "starts_tried": 11}, {"distance_Å": 1.2, "screening": 0.00359, "electrons": "34 σ, 34 π, 12 δ", "spin": 2, "S²": 2.01, "highest_filled_level_eV": -5.25, "dipole_D": -0.54, "next_configuration_eV": 0.34, "starts_tried": 11}, {"distance_Å": 1.3, "screening": 0.00242, "electrons": "34 σ, 34 π, 12 δ", "spin": 2, "S²": 2.01, "highest_filled_level_eV": -5.43, "dipole_D": 0.04, "next_configuration_eV": 0.7, "starts_tried": 10}, {"distance_Å": 1.4, "screening": 0.00162, "electrons": "34 σ, 34 π, 12 δ", "spin": 2, "S²": 2.01, "highest_filled_level_eV": -5.56, "dipole_D": 0.54, "next_configuration_eV": 0.97, "starts_tried": 11}, {"distance_Å": 1.5, "screening": 0.00106, "electrons": "34 σ, 34 π, 12 δ", "spin": 2, "S²": 2.01, "highest_filled_level_eV": -5.65, "dipole_D": 0.97, "starts_tried": 13}, {"distance_Å": 1.6, "screening": 0.000662, "electrons": "34 σ, 34 π, 12 δ", "spin": 2, "S²": 2.01, "highest_filled_level_eV": -5.62, "dipole_D": 1.34, "starts_tried": 13}, {"distance_Å": 1.8, "screening": 0.000188, "electrons": "34 σ, 34 π, 12 δ", "spin": 2, "S²": 2.01, "highest_filled_level_eV": -5.56, "dipole_D": 1.9, "starts_tried": 14}, {"distance_Å": 2.0, "screening": -4.51e-05, "electrons": "34 σ, 34 π, 12 δ", "spin": 2, "S²": 2.01, "highest_filled_level_eV": -5.55, "dipole_D": 2.24, "starts_tried": 15}, {"distance_Å": 2.2, "screening": -0.000152, "electrons": "34 σ, 34 π, 12 δ", "spin": 2, "S²": 2.01, "highest_filled_level_eV": -5.57, "dipole_D": 2.41, "starts_tried": 15}]}, "convergence_with_the_basis": [{"distance_Å": 0.45, "r²SCAN_eV": {"double_zeta": 3242.8, "triple_zeta": 3210.5, "quadruple_zeta": 3205.9}, "triple_over_quadruple_in_%": 0.1}, {"distance_Å": 0.9, "r²SCAN_eV": {"double_zeta": 284.4, "triple_zeta": 281.9, "quadruple_zeta": 281.0}, "triple_over_quadruple_in_%": 0.3}, {"distance_Å": 1.4, "r²SCAN_eV": {"double_zeta": 26.03, "triple_zeta": 25.77, "quadruple_zeta": 25.66}, "triple_over_quadruple_in_%": 0.4}, {"distance_Å": 1.8, "r²SCAN_eV": {"double_zeta": 2.357, "triple_zeta": 2.331, "quadruple_zeta": 2.305}, "triple_over_quadruple_in_%": 1.1}], "against_VASP": {"about": "How close VASP's PAW files can come. These are other runs than those above: r²SCAN without spin and with Fermi smearing of 0.3 eV, for the pair and its atoms, so that both codes treat spin and occupations alike. The values are free energies. VASP had its PBE-made files, a cubic box of 11 Å and the stated cutoff. Its error is against PySCF with all electrons, and includes those of its frozen cores, its overlapping spheres, its cutoff and its box, and that of PySCF's basis. The box's reached 3.5% in tests with Cs, at 3 eV. VASP's error is given as a percentage only where the all-electron repulsion is over 3 eV. A null is a run that didn't converge or finish, as VASP's may not where its spheres overlap far.", "values": [{"distance_Å": 1.0, "all_electrons_eV": 173.5, "VASP_eV": {"As and Ag at 400 eV": 90.2, "As_d and Ag_pv at 400 eV": 151.5, "As_sv_GW and Ag_sv_GW at 900 eV": 178.1}, "error_in_%": {"As and Ag at 400 eV": -48.0, "As_d and Ag_pv at 400 eV": -12.7, "As_sv_GW and Ag_sv_GW at 900 eV": 2.7}}, {"distance_Å": 1.1, "all_electrons_eV": 106.6, "VASP_eV": {"As and Ag at 400 eV": 63.24, "As_d and Ag_pv at 400 eV": 86.8, "As_sv_GW and Ag_sv_GW at 900 eV": 104.4}, "error_in_%": {"As and Ag at 400 eV": -40.7, "As_d and Ag_pv at 400 eV": -18.5, "As_sv_GW and Ag_sv_GW at 900 eV": -2.0}}, {"distance_Å": 1.2, "all_electrons_eV": 65.74, "VASP_eV": {"As and Ag at 400 eV": 44.8, "As_d and Ag_pv at 400 eV": 51.78, "As_sv_GW and Ag_sv_GW at 900 eV": 63.83}, "error_in_%": {"As and Ag at 400 eV": -31.9, "As_d and Ag_pv at 400 eV": -21.2, "As_sv_GW and Ag_sv_GW at 900 eV": -2.9}}, {"distance_Å": 1.3, "all_electrons_eV": 40.59, "VASP_eV": {"As and Ag at 400 eV": 31.44, "As_d and Ag_pv at 400 eV": 32.49, "As_sv_GW and Ag_sv_GW at 900 eV": 39.85}, "error_in_%": {"As and Ag at 400 eV": -22.5, "As_d and Ag_pv at 400 eV": -19.9, "As_sv_GW and Ag_sv_GW at 900 eV": -1.8}}, {"distance_Å": 1.4, "all_electrons_eV": 24.83, "VASP_eV": {"As and Ag at 400 eV": 21.28, "As_d and Ag_pv at 400 eV": 21.03, "As_sv_GW and Ag_sv_GW at 900 eV": 24.69}, "error_in_%": {"As and Ag at 400 eV": -14.3, "As_d and Ag_pv at 400 eV": -15.3, "As_sv_GW and Ag_sv_GW at 900 eV": -0.5}}, {"distance_Å": 1.5, "all_electrons_eV": 14.8, "VASP_eV": {"As and Ag at 400 eV": 13.58, "As_d and Ag_pv at 400 eV": 13.48, "As_sv_GW and Ag_sv_GW at 900 eV": 14.82}, "error_in_%": {"As and Ag at 400 eV": -8.2, "As_d and Ag_pv at 400 eV": -8.9, "As_sv_GW and Ag_sv_GW at 900 eV": 0.1}}, {"distance_Å": 1.6, "all_electrons_eV": 8.348, "VASP_eV": {"As and Ag at 400 eV": 7.97, "As_d and Ag_pv at 400 eV": 8.113, "As_sv_GW and Ag_sv_GW at 900 eV": 8.371}, "error_in_%": {"As and Ag at 400 eV": -4.5, "As_d and Ag_pv at 400 eV": -2.8, "As_sv_GW and Ag_sv_GW at 900 eV": 0.3}}, {"distance_Å": 1.8, "all_electrons_eV": 1.496, "VASP_eV": {"As and Ag at 400 eV": 1.438, "As_d and Ag_pv at 400 eV": 1.569, "As_sv_GW and Ag_sv_GW at 900 eV": 1.494}}, {"distance_Å": 2.0, "all_electrons_eV": -1.266, "VASP_eV": {"As and Ag at 400 eV": -1.305, "As_d and Ag_pv at 400 eV": -1.261, "As_sv_GW and Ag_sv_GW at 900 eV": -1.27}}, {"distance_Å": 2.2, "all_electrons_eV": -2.228, "VASP_eV": {"As and Ag at 400 eV": -2.249, "As_d and Ag_pv at 400 eV": -2.229, "As_sv_GW and Ag_sv_GW at 900 eV": -2.229}}]}, "notes_on_the_results": {"doubts": ["At 0.35 Å the outermost electron's level is bound by under 1 eV, if at all, so the basis may hold it too tightly."]}, "run_times": ["a free atom's levels in PySCF, in r²SCAN and then Hartree–Fock, to choose its frozen core, 2 runs (1 atoms): 3 to 4 s each on 16 vCPUs (AMD EPYC, Intel Xeon).", "all-electron runs of a free atom in PySCF: a search of its configurations in r²SCAN, and then LDA, PBE0, ωB97M-V, Hartree–Fock, MP2 and CCSD(T), 2 runs (1 atoms): 27 to 75 s each on 16 vCPUs (AMD EPYC, Intel Xeon).", "all-electron runs of the pair at each distance in PySCF: a search of its configurations in r²SCAN, and then LDA, PBE0, ωB97M-V, Hartree–Fock, MP2 and CCSD(T) (2 atoms): 2,923 s on 32 vCPUs (AMD EPYC).", "a search of the pair's configurations, in all-electron Hartree–Fock in PySCF (2 atoms): 963 s on 16 vCPUs (AMD EPYC).", "all-electron runs of a free atom in PySCF, from each high-spin filling of its s and d orbitals: r²SCAN, LDA, PBE0, ωB97M-V, Hartree–Fock, MP2 and CCSD(T) (1 atoms): 29 s on 16 vCPUs (AMD EPYC).", "all-electron r²SCAN single points without spin in PySCF, of the pair and its atoms (2 atoms): 112 s on 16 vCPUs (AMD EPYC)."]}